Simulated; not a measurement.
{"formula": "GeS", "space_group": "P2_12_12_1", "property": "spin–orbit splittings at the band edges", "method": {"name": "r²SCAN with spin–orbit coupling", "program": "dft", "known_error": "In our tests on 11 semiconductors with no atom heavier than tellurium, r²SCAN's split-off energies were typically 5% under the measured ones (in Carrier and Wei, arXiv:cond-mat/0403409), while its gaps are usually too narrow, and its spin splittings have had only one test against measurement (Sakano et al., arXiv:1205.3005)."}, "notes": ["The bands, and so the gap, were made self-consistent with spin–orbit coupling, with no atom moved.", "Coordinates of k are in the reciprocal axes of the conventional cell.", "The remaining notes are on the crystal's structure and ground state.", "The gap in r²SCAN is typically 20 to 30% too narrow, by our tests."], "structure": {"cell": {"a": 5.689, "b": 5.739, "c": 11.359}, "sites": [["Ge", "4a", 0.2309, 0.1453, 0.2509], ["Ge", "4a", 0.2343, 0.4844, 0.971], ["S", "4a", 0.1846, 0.5803, 0.2615], ["S", "4a", 0.1886, 0.8989, 0.544]], "relaxed_in": "r²SCAN", "starting_structure": "a calculated one from the Alexandria database"}, "values": {"r²SCAN_gap_without_the_coupling_eV": 1.38, "r²SCAN_gap_with_the_coupling_eV": 1.36, "valence_top_at": "near k = (0, 0.33, 0)", "conduction_bottom_at": "near k = (0, 0.46, 0)", "valence_spin_splitting_meV": 2, "conduction_spin_splitting_meV": 5}, "measured": ["Measured on GeS (orthorhombic layered, Pnma): band gap 1.69 eV (80 K, optical absorption).", "Measured on GeS (orthorhombic layered alpha-GeS, Pnma): band gap 1.69 eV (0 K, optical absorption).", "Measured on GeS (orthorhombic, Pnma): band gap 1.8 eV."], "ground_state": {"method": "r²SCAN", "program": "dft", "energy_above_hull_meV_per_atom": 95, "magnetic_order": "none"}, "notes_on_the_results": {"notes": ["Without the coupling, neither edge is a threefold level that lies clear of the other bands, so no split-off energy is given.", "Spins at the valence edge: the band's two branches lie 2.5 meV apart. The edge lies 0.182 Å⁻¹ from the zone-boundary point k = (0, 0.5, 0), where time reversal makes them meet, and 88 meV higher than the band there. That is more than the splitting, so the edge has been moved by something else, and no linear coefficient describes it.", "Spins at the conduction edge: the band's two branches lie 5.3 meV apart. The edge lies 0.046 Å⁻¹ from the zone-boundary point k = (0, 0.5, 0), where time reversal makes them meet, and 19 meV lower than the band there. That is more than the splitting, so the edge has been moved by something else, and no linear coefficient describes it.", "The remaining notes are on the crystal's structure and ground state.", "Another structure of this formula, a measured one (COD 2107064) in space group Pnma, whose strongest bonds, judged by their lengths, form layers, lies 51 meV per atom below the crystal."]}, "run_times": {"this_property": ["r²SCAN+SOC single point with band energies (16 atoms, 24 k-points, with a search for the band edges over many further k-points): 99 s on 16 vCPUs (AMD EPYC)."]}}